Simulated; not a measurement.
{"material": "amorphous SiO₂/largely crystalline HfO₂ with an oxide layer of 75% Be and 25% Ta", "family": "dipole layers between amorphous silica and largely crystalline hafnia", "design": {"dopant": "Be", "codopant": "Ta", "share": 25}, "added_cations_1e14_per_cm2": {"Be": 5.44, "Ta": 1.81}, "method": "Learned potentials made this structure. NEP89 quenched the two films, and PET-MAD relaxed them, and then, with every mass set to 25 u, melted the middle of the stack at 5000 K, held it at 3200 K for 4.5 ps, cooled it to 1400 K in 9 ps and then to 100 K, and relaxed it. r²SCAN at 500 eV (PAW, Γ point, dipole correction) then relaxed it for up to 12 steps, towards 0.12 eV/Å. Atoms tagged 0 stayed where the potentials put them, and those tagged 2 moved as one body. The undoped stacks' and crystalline oxides' values were calculated beforehand in the DFT code, with the same PAW files. A threshold shift is the vacuum step of a blank, which is the same stack with a layer of HfO₂, less this stack's.", "check_against_measurements": "This method missed its check: for six elements, differences between mean shifts were 0.32 V off, where 0.25 was allowed and predicting no change gives 0.44. That supports a large change's direction, and not its size. The other quantities are unchecked. No measured shift was compared for Be.", "limits": "There is no silicon channel, gate metal or fixed charge, and the layer was put at the interface by hand. The potentials have no explicit long-range electrostatics. PET-MAD's energies favour large dipoles more than r²SCAN's do, so it probably exaggerates differences between layers. The slab's free faces can set its gap. The melt's height is fixed by an assumed volume for each oxide, which the added thickness mostly repeats.", "note": "This is one small glass. Its step scatters from glass to glass by 0.6 to 1.2 V, depending on the layer, so only the mean of many is a prediction. A state's shares are as the DFT code divides it among the atoms, and another division would give other shares.", "zero_of_the_shifts": "The blank only adds HfO₂ to HfO₂, which should shift nothing, yet its vacuum step lies 0.26 ± 0.05 V from that of the stack with no layer, for an unknown cause. So the zero of these shifts is unsure by about that much, and those from the blank were mostly more negative than the measured ones.", "threshold_shift_of_all_cells_V": {"mean": 0.172, "standard_error": 0.075, "cells": 128, "mean_from_the_stack_with_no_layer": 0.437}, "r2SCAN": {"vacuum_step_hafnia_less_silica_eV": -0.4, "slab_gap_eV": 3.61, "highest_filled_state_shares": {"O": 0.95, "Si": 0.0, "Hf": 0.02, "Be": 0.02, "Ta": 0.0}, "lowest_empty_state_shares": {"O": 0.59, "Si": 0.41, "Hf": 0.0, "Be": 0.0, "Ta": 0.0}, "threshold_shift_V": -1.159, "largest_force_left_eV_per_angstrom": 0.11, "dopants": {"Be": {"effective_coordination_number": 3.53, "oxygen_bond_angstrom": 1.606, "share_of_its_oxygens_on_Si": 0.43, "share_of_its_oxygens_on_Hf": 0.57}, "Ta": {"effective_coordination_number": 4.38, "oxygen_bond_angstrom": 1.895, "share_of_its_oxygens_on_Si": 0.11, "share_of_its_oxygens_on_Hf": 0.89}}, "Si_O_Si_bridges": 41, "oxygens_on_one_Si": 13, "O_O_bonds": 0}, "structure_from_the_learned_potentials": {"cell_angstrom": [10.5, 10.5, 28.0], "elements": "O O Si O O O O Si Si O O Si O O O Si O O Si Si Si O O Si O O O Si O O Si Si O O O O O Si Si O O O Si Si O O Si O O Si O O O O O O O O O Si O Si Si O O O O Si Si O O Si O Hf O Hf O Hf Hf O O Hf Hf O O O O Hf O O O O O O O Hf O Hf O Hf O Hf O O Hf O O Hf O O O Hf O Hf O O O O O Hf O O O Hf O O O O Hf Hf O Hf Hf Hf O O O Hf O O O O O Hf O O Be O O Be Ta O Ta O Be O Be Be O O O O Be", "tags": "0111010001010011100100100000110011000100101011101110101000011010111101111122111211212222112221121111121221112222222211111211121212211212222112221111111111111111111", "positions_angstrom": [[2.293, 9.936, 7.088], [8.02, 0.63, 9.669], [5.435, 7.645, 11.821], [2.819, 4.936, 10.863], [10.026, 10.475, 7.293], [9.583, 7.356, 11.805], [7.614, 9.796, 5.984], [3.198, 8.731, 6.493], [0.568, 2.601, 8.561], [0.811, 3.832, 17.764], [9.346, 1.275, 5.196], [4.389, 10.418, 11.537], [1.461, 1.271, 8.568], [9.196, 4.045, 5.327], [5.606, 3.315, 12.664], [5.67, 6.134, 9.541], [4.338, 1.087, 12.631], [6.15, 9.936, 8.14], [1.002, 10.329, 7.987], [5.781, 3.442, 11.063], [3.392, 6.002, 7.37], [3.493, 7.612, 7.646], [4.926, 6.581, 12.852], [0.441, 7.893, 5.693], [5.853, 1.203, 6.178], [0.282, 7.858, 7.335], [1.754, 5.787, 7.436], [6.083, 5.442, 6.635], [7.038, 7.565, 11.564], [5.57, 0.324, 10.535], [0.398, 6.431, 8.145], [9.341, 2.633, 6.117], [4.94, 7.354, 10.208], [4.371, 3.032, 10.265], [2.081, 8.043, 5.421], [0.166, 2.857, 7.019], [4.703, 9.292, 6.012], [3.181, 3.966, 9.639], [6.062, 10.117, 6.523], [10.09, 9.16, 5.112], [0.929, 3.05, 11.819], [6.029, 2.026, 8.639], [1.9, 4.309, 12.086], [9.2, 10.286, 5.888], [0.921, 9.414, 9.329], [1.73, 3.594, 9.069], [1.519, 9.566, 10.837], [9.614, 5.577, 7.549], [8.959, 1.648, 11.996], [3.762, 4.832, 16.057], [9.756, 2.585, 9.539], [6.267, 6.156, 8.078], [2.968, 3.595, 13.088], [4.55, 5.86, 6.168], [3.031, 10.162, 10.734], [10.116, 6.56, 5.181], [7.469, 5.895, 5.862], [5.995, 3.833, 6.639], [8.076, 2.392, 7.096], [6.461, 0.567, 9.259], [2.053, 1.016, 13.91], [9.087, 5.544, 5.973], [8.562, 1.951, 10.48], [3.85, 4.76, 8.339], [1.601, 8.041, 11.416], [0.974, 5.63, 12.359], [5.988, 4.993, 10.538], [0.526, 6.838, 11.346], [6.465, 2.39, 7.121], [7.231, 2.885, 10.65], [0.412, 6.408, 9.742], [8.242, 7.542, 12.697], [4.602, 8.61, 17.524], [6.4, 2.159, 16.274], [4.633, 0.65, 20.879], [8.125, 1.912, 22.458], [5.96, 7.029, 15.469], [1.424, 1.104, 18.611], [0.198, 1.569, 12.911], [6.371, 3.063, 22.886], [8.159, 8.96, 13.458], [7.999, 10.27, 14.914], [9.871, 4.497, 21.355], [8.07, 1.117, 16.715], [4.632, 5.899, 20.873], [9.878, 0.621, 22.832], [1.121, 0.655, 20.874], [4.627, 7.159, 22.455], [0.075, 2.662, 14.706], [1.099, 7.014, 17.288], [9.88, 8.312, 22.884], [8.128, 8.628, 21.071], [4.629, 8.626, 21.066], [6.989, 4.002, 16.025], [9.248, 9.25, 19.011], [4.625, 1.912, 22.458], [6.103, 1.99, 18.392], [4.599, 3.348, 18.815], [5.937, 4.764, 19.203], [4.733, 0.15, 18.507], [10.121, 0.028, 14.731], [1.122, 1.912, 22.456], [4.687, 0.861, 16.629], [1.122, 3.379, 21.065], [1.124, 7.162, 22.451], [2.832, 7.212, 19.154], [4.618, 4.988, 14.7], [7.733, 5.821, 15.634], [6.381, 0.621, 22.829], [4.624, 3.373, 21.063], [2.874, 5.87, 22.817], [9.877, 9.749, 21.358], [8.12, 5.905, 20.874], [2.873, 4.492, 21.352], [8.122, 3.378, 21.067], [1.116, 5.903, 20.871], [3.32, 1.805, 18.955], [2.997, 4.562, 19.293], [4.169, 3.414, 16.811], [1.272, 5.704, 18.719], [9.844, 5.716, 19.223], [2.875, 8.31, 22.883], [2.117, 1.622, 16.511], [2.416, 8.454, 17.552], [9.995, 1.487, 18.873], [6.375, 5.87, 22.831], [8.206, 6.925, 17.159], [6.375, 8.311, 22.888], [4.785, 6.618, 18.912], [6.38, 9.745, 21.36], [8.133, 0.654, 20.876], [8.302, 0.477, 18.664], [8.459, 7.263, 19.025], [6.373, 4.496, 21.357], [2.221, 4.767, 15.548], [9.872, 3.063, 22.884], [2.875, 0.62, 22.825], [8.126, 7.159, 22.459], [2.874, 3.061, 22.883], [6.513, 7.418, 19.251], [4.054, 5.957, 17.127], [1.127, 8.629, 21.061], [9.871, 5.871, 22.827], [2.878, 9.745, 21.358], [0.649, 0.008, 11.767], [6.906, 9.333, 16.152], [5.801, 8.311, 16.371], [8.045, 6.323, 13.724], [9.704, 5.177, 15.679], [4.419, 3.813, 13.682], [0.533, 3.993, 15.919], [4.369, 2.382, 14.621], [1.377, 0.107, 15.473], [6.726, 1.253, 14.377], [3.681, 1.959, 16.1], [6.481, 10.063, 19.258], [5.494, 1.815, 13.528], [3.253, 1.923, 13.486], [0.967, 10.045, 17.379], [2.426, 9.1, 15.527], [2.809, 9.908, 19.105], [4.886, 9.076, 12.266], [5.173, 6.398, 14.317]]}, "structure_after_r2SCAN": {"cell_angstrom": [10.5, 10.5, 28.0], "elements": "O O Si O O O O Si Si O O Si O O O Si O O Si Si Si O O Si O O O Si O O Si Si O O O O O Si Si O O O Si Si O O Si O O Si O O O O O O O O O Si O Si Si O O O O Si Si O O Si O Hf O Hf O Hf Hf O O Hf Hf O O O O Hf O O O O O O O Hf O Hf O Hf O Hf O O Hf O O Hf O O O Hf O Hf O O O O O Hf O O O Hf O O O O Hf Hf O Hf Hf Hf O O O Hf O O O O O Hf O O Be O O Be Ta O Ta O Be O Be Be O O O O Be", "tags": "0111010001010011100100100000110011000100101011101110101000011010111101111122111211212222112221121111121221112222222211111211121212211212222112221111111111111111111", "positions_angstrom": [[2.293, 9.936, 7.088], [8.01, 0.662, 9.683], [5.503, 7.798, 11.838], [2.802, 5.013, 10.829], [10.026, 10.475, 7.293], [9.629, 7.532, 11.793], [7.614, 9.796, 5.984], [3.198, 8.731, 6.493], [0.568, 2.601, 8.561], [0.925, 3.858, 17.887], [9.346, 1.275, 5.196], [4.385, 10.526, 11.57], [1.461, 1.271, 8.568], [9.196, 4.045, 5.327], [5.611, 3.489, 12.663], [5.732, 6.257, 9.562], [4.353, 1.242, 12.616], [6.15, 9.936, 8.14], [1.002, 10.329, 7.987], [5.794, 3.549, 11.062], [3.392, 6.002, 7.37], [3.493, 7.612, 7.646], [5.05, 6.701, 12.856], [0.441, 7.893, 5.693], [5.853, 1.203, 6.178], [0.282, 7.858, 7.335], [1.754, 5.787, 7.436], [6.083, 5.442, 6.635], [7.104, 7.756, 11.578], [5.569, 0.35, 10.542], [0.398, 6.431, 8.145], [9.341, 2.633, 6.117], [5.029, 7.499, 10.212], [4.391, 3.104, 10.278], [2.081, 8.043, 5.421], [0.166, 2.857, 7.019], [4.703, 9.292, 6.012], [3.178, 4.0, 9.642], [6.062, 10.117, 6.523], [10.09, 9.16, 5.112], [0.952, 3.128, 11.777], [6.029, 2.026, 8.639], [1.886, 4.407, 12.066], [9.2, 10.286, 5.888], [0.941, 9.433, 9.334], [1.737, 3.589, 9.07], [1.533, 9.63, 10.843], [9.614, 5.577, 7.549], [8.949, 1.727, 11.986], [3.685, 5.118, 16.06], [9.746, 2.611, 9.522], [6.267, 6.156, 8.078], [2.957, 3.748, 13.091], [4.55, 5.86, 6.168], [3.03, 10.265, 10.764], [10.116, 6.56, 5.181], [7.469, 5.895, 5.862], [5.995, 3.833, 6.639], [8.076, 2.392, 7.096], [6.455, 0.574, 9.264], [2.071, 1.181, 13.865], [9.087, 5.544, 5.973], [8.543, 2.0, 10.471], [3.85, 4.76, 8.339], [1.65, 8.103, 11.406], [0.953, 5.715, 12.336], [6.008, 5.096, 10.537], [0.538, 6.935, 11.335], [6.465, 2.39, 7.121], [7.223, 2.957, 10.627], [0.398, 6.456, 9.741], [8.308, 7.736, 12.713], [4.577, 8.887, 17.514], [6.352, 2.402, 16.21], [4.654, 1.11, 20.854], [8.146, 2.372, 22.433], [5.995, 7.205, 15.505], [1.371, 1.69, 18.602], [0.202, 1.66, 12.876], [6.392, 3.523, 22.862], [8.19, 9.152, 13.462], [7.98, 10.486, 14.903], [9.892, 4.958, 21.33], [8.052, 1.379, 16.646], [4.653, 6.36, 20.848], [9.898, 1.081, 22.807], [1.142, 1.115, 20.849], [4.648, 7.619, 22.43], [0.08, 2.768, 14.659], [0.999, 7.45, 17.415], [9.901, 8.773, 22.86], [8.149, 9.088, 21.047], [4.65, 9.087, 21.041], [6.924, 4.237, 15.946], [9.197, 9.57, 18.895], [4.646, 2.372, 22.433], [6.089, 2.335, 18.326], [4.629, 3.725, 18.792], [5.953, 5.158, 19.166], [4.708, 0.524, 18.526], [10.122, 0.19, 14.702], [1.143, 2.373, 22.432], [4.611, 1.148, 16.633], [1.142, 3.839, 21.04], [1.145, 7.623, 22.427], [2.837, 7.571, 19.158], [4.512, 5.227, 14.686], [7.812, 6.002, 15.643], [6.402, 1.082, 22.804], [4.645, 3.834, 21.038], [2.895, 6.33, 22.792], [9.898, 10.21, 21.333], [8.141, 6.365, 20.85], [2.894, 4.953, 21.328], [8.143, 3.838, 21.042], [1.137, 6.363, 20.847], [3.332, 2.204, 18.948], [3.037, 4.962, 19.266], [4.148, 3.71, 16.787], [1.283, 6.035, 18.709], [9.872, 5.92, 19.223], [2.896, 8.77, 22.858], [2.064, 2.068, 16.375], [2.387, 8.849, 17.632], [9.924, 1.827, 18.901], [6.396, 6.33, 22.806], [8.324, 7.141, 17.111], [6.396, 8.772, 22.863], [4.788, 6.993, 18.855], [6.401, 10.205, 21.336], [8.153, 1.115, 20.851], [8.272, 0.804, 18.614], [8.489, 7.578, 18.968], [6.394, 4.957, 21.332], [2.124, 5.018, 15.611], [9.893, 3.524, 22.86], [2.896, 1.081, 22.8], [8.147, 7.62, 22.434], [2.894, 3.522, 22.858], [6.558, 7.782, 19.1], [3.962, 6.264, 17.107], [1.148, 9.09, 21.036], [9.892, 6.331, 22.802], [2.899, 10.206, 21.333], [0.633, 0.076, 11.743], [6.878, 9.565, 16.129], [5.793, 8.532, 16.373], [8.166, 6.514, 13.751], [9.713, 5.119, 15.883], [4.406, 4.015, 13.691], [0.598, 3.973, 16.005], [4.387, 2.597, 14.609], [1.338, 0.388, 15.485], [6.706, 1.437, 14.331], [3.655, 2.275, 16.087], [6.468, 10.443, 19.248], [5.493, 1.998, 13.507], [3.261, 2.093, 13.476], [0.997, 10.547, 17.408], [2.37, 9.383, 15.588], [2.829, 10.305, 19.122], [4.872, 9.189, 12.318], [5.211, 6.574, 14.346]]}, "run_times": ["melt and quench of 2 cells with the learned potential PET-MAD, 64 runs (163 atoms): 3,108 to 7,064 s each on 4 vCPUs (AMD EPYC).", "r²SCAN relaxation, 128 runs (163 atoms): 104 to 1,560 s each on 16 vCPUs (AMD EPYC, Intel Xeon).", "HSE06 single point, 4 runs (163 atoms): 369 to 661 s each on 16 vCPUs (AMD EPYC, Intel Xeon)."]}